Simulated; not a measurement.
{"molecule": "CuF(dmap)", "what": "The cross section and rate for the ionisation of (1-dimethylamino-2-propoxo)fluorocopper by electrons, with its polarisability, in the gas", "formula": "C5H12CuFNO", "ligands": {"dmap": "1-dimethylamino-2-propoxo"}, "about": "Each species is calculated as one molecule in vacuum, in its lowest form found. Molecules are chosen to fill series, and some have never been made.", "series": ["The ions of Cu(dmap)X, in the gas", "The ions of CuFX, in the gas", "The ions of CuF₂₋ₙ(dmap)ₙ, in the gas"], "method": {"structure": "The lowest form found of the neutral, a doublet, from starts that the learned potential OrbMol-v2 proposed. It was relaxed in ωB97X-D3(BJ), in PySCF.", "cross_section": "The binary-encounter-Bethe (BEB) model of Kim and Rudd (Phys. Rev. A 50, 3954), a formula with no fitted constant, on the binding and kinetic energies of Hartree–Fock orbitals from PySCF 2.15.1. Those are in def2-TZVP. The level with the largest share (92%) of the orbital that ωB97X-D3(BJ)'s ion lacks is moved to ωB97M-V's vertical ionisation energy, as is any that lies above that, and the others keep Hartree–Fock's energies, which are often too deep. The rates depend strongly on those levels, so they're rougher than the peak. It's the total over all the ions that a collision gives, but leaves out excitation followed by autoionisation. Orbitals of like energies are listed together. Atoms beyond Ne have that basis uncontracted, and SBKJC core potentials, after Huo and Kim (Chem. Phys. Lett. 319, 576). Ionisation from those cores is left out.", "on_G₀W₀'s_levels": "The same sum, on ωB97X-D3(BJ)'s orbitals in that basis, with their binding energies from PySCF's G₀W₀ (density-fitted, by analytic continuation), and with no level moved. Each estimates a band of the photoelectron spectrum, without spin–orbit coupling, though beyond about 20 eV a real band often breaks up into satellites. Levels that DFT puts deeper than 40 eV only keep DFT's energies, and are marked so. A level's make-up is Löwdin's, in the free atoms' orbitals. Each spin has levels of its own, which only roughly stand for the ion's multiplets.", "dipole_and_polarisability": "ωB97M-V without its VV10 term, in PySCF, with all electrons in x2c-TZVPPall and diffuse functions. The polarisability is the electronic part alone, from the dipole in small static fields."}, "checks_against_measurements": ["On 1 measured peak cross section of a transition metal's compound, BEB on Hartree–Fock's levels is off by 0.30 Å² (2.0%), but that is too few to judge. BEB on G₀W₀'s levels is off by 9.7%.", "The rates, and the cross sections away from the peak, aren't checked.", "On 23 measured first photoelectron bands of transition metals' compounds (mostly closed shells), G₀W₀ is off by a mean of 0.25 eV (2.6%) and at most 0.7 eV, which passes the limit of 5% that was set beforehand. Their deeper levels aren't checked.", "On 16 measured polarisabilities (of hydrides, halides, three metallocenes and OsO4), ωB97M-V is off by a mean of 0.31 Å³ (3.6%), which passes the limit of 6% that was set beforehand, as do its trends. It had no case like this one, so this counts as unchecked."], "vertical_ionisation_energy_eV": {"ωB97M-V": 8.85, "PBE0-D3(BJ)": 8.61, "r²SCAN-D4": 8.22, "B2GP-PLYP-D3(BJ)": 9.03}, "Hartree–Fock_orbitals_[binding_eV,kinetic_eV,electrons]": [[10.7, 59.1, 2, "moved to the ionisation energy"], [11.1, 67.6, 1], [11.5, 56.9, 1], [11.9, 51.9, 2], [13.6, 40.6, 2], [13.8, 48.0, 2], [14.1, 63.3, 1], [14.2, 56.3, 1], [14.4, 70.9, 2], [14.4, 83.5, 2], [14.6, 38.8, 2], [14.9, 32.1, 2], [14.9, 88.2, 1], [15.3, 77.6, 1], [15.5, 35.7, 1], [15.5, 40.6, 1], [15.8, 30.8, 2], [16.0, 40.7, 1], [16.1, 52.9, 1], [16.9, 60.7, 1], [17.0, 42.6, 1], [17.3, 156.6, 1], [17.7, 56.9, 1], [17.8, 195.6, 1], [18.2, 121.9, 1], [18.3, 45.0, 1], [18.3, 80.1, 1], [18.6, 120.7, 1], [18.9, 194.3, 1], [19.1, 89.7, 1], [19.3, 253.9, 1], [19.5, 163.1, 1], [19.8, 224.1, 1], [20.0, 249.2, 1], [20.4, 228.2, 1], [21.0, 114.9, 1], [21.4, 44.8, 1], [22.4, 178.9, 1], [23.2, 40.2, 1], [23.3, 54.9, 1], [26.0, 37.4, 2], [26.9, 36.9, 2], [28.0, 42.5, 2], [34.3, 56.6, 2], [35.3, 57.5, 2], [39.3, 105.0, 2], [94.7, 138.1, 2], [97.0, 138.2, 2], [99.7, 139.6, 2], [144.5, 72.4, 1], [147.6, 72.9, 1], [306.4, 436.0, 10], [424.9, 601.9, 2], [557.5, 794.5, 2], [712.2, 1013.4, 2]], "BEB_cross_section_Å²": {"10 eV": 0.134, "12 eV": 0.424, "15 eV": 1.36, "20 eV": 4.68, "30 eV": 10.5, "50 eV": 16.3, "70 eV": 18.2, "100 eV": 18.6, "200 eV": 16.0, "500 eV": 10.1, "1000 eV": 6.37}, "its_peak": {"eV": 92, "Å²": 18.6}, "BEB_rate_coefficient_for_Maxwellian_electrons_m³_per_s": {"kT = 2 eV": {"value": 2.8e-16, "with_the_methods'_highest_and_lowest_ionisation_energies": [2.6e-16, 3.7e-16]}, "kT = 3 eV": {"value": 2.4e-15, "with_the_methods'_highest_and_lowest_ionisation_energies": [2.3e-15, 2.7e-15]}, "kT = 5 eV": {"value": 1.7e-14, "with_the_methods'_highest_and_lowest_ionisation_energies": [1.7e-14, 1.8e-14]}, "kT = 10 eV": {"value": 1e-13, "with_the_methods'_highest_and_lowest_ionisation_energies": [1e-13, 1.1e-13]}}, "on_G₀W₀'s_levels": {"G₀W₀_levels_[binding_eV,kinetic_eV,electrons,make-up]": [[9.2, 83.4, 2, "68% O 2p"], [9.4, 101.4, 1, "48% O 2p"], [10.0, 72.7, 1, "56% O 2p"], [10.6, 79.0, 1, "24% O 2p, 21% N 2p"], [10.9, 109.2, 1, "30% N 2p, 27% Cu 3d"], [11.5, 125.2, 2, "65% F 2p, 20% Cu 3d"], [11.7, 118.3, 2, "73% F 2p"], [12.1, 137.7, 1, "44% F 2p, 33% Cu 3d"], [12.2, 220.0, 1, "79% Cu 3d"], [12.3, 138.9, 2, "44% Cu 3d, 24% C 2p"], [12.6, 77.5, 1, "35% F 2p"], [12.8, 44.3, 1, "44% C 2p, 31% H 1s"], [12.8, 247.6, 1, "90% Cu 3d"], [13.0, 71.5, 1, "45% C 2p"], [13.0, 76.9, 2, "38% C 2p"], [13.5, 94.4, 2, "34% C 2p, 25% Cu 3d"], [13.6, 130.3, 1, "41% Cu 3d, 22% C 2p"], [13.7, 69.5, 1, "43% C 2p, 26% H 1s"], [13.7, 103.3, 1, "36% C 2p, 29% Cu 3d"], [13.8, 179.5, 1, "61% Cu 3d"], [13.9, 147.6, 2, "48% Cu 3d"], [14.1, 46.8, 1, "51% C 2p, 33% H 1s"], [14.2, 38.9, 1, "53% C 2p, 34% H 1s"], [14.5, 86.5, 1, "38% C 2p, 21% Cu 3d"], [14.6, 49.4, 1, "52% C 2p, 25% H 1s"], [14.6, 72.2, 1, "49% C 2p, 22% H 1s"], [15.0, 36.1, 1, "57% C 2p, 33% H 1s"], [15.0, 54.0, 1, "53% C 2p, 29% H 1s"], [15.1, 46.9, 1, "50% C 2p, 20% H 1s"], [15.3, 115.2, 1, "34% Cu 3d, 29% C 2p"], [16.0, 43.8, 1, "47% C 2p, 20% H 1s"], [16.0, 62.1, 1, "41% C 2p"], [16.6, 40.4, 1, "44% C 2p"], [16.7, 53.2, 1, "40% C 2p"], [17.2, 34.4, 2, "50% C 2p, 21% N 2p"], [17.4, 29.8, 1, "50% C 2p, 22% N 2p"], [17.6, 34.8, 1, "47% C 2p, 24% N 2p"], [19.2, 42.0, 2, "30% C 2p, 24% H 1s"], [20.9, 40.7, 2, "32% H 1s, 28% C 2s"], [23.1, 38.4, 2, "46% C 2s, 26% H 1s"], [24.0, 38.1, 2, "46% C 2s, 29% H 1s"], [24.5, 44.1, 2, "46% C 2s"], [29.3, 63.6, 2, "44% O 2s"], [30.2, 51.1, 2, "30% N 2s, 26% C 2s"], [33.3, 106.1, 2, "94% F 2s"], [81.3, 137.6, 5, "100% Cu 3p", "DFT's"], [82.8, 138.5, 1, "100% Cu 3p", "DFT's"], [125.5, 72.2, 2, "99% Cu 3s", "DFT's"], [280.6, 435.5, 10, "99% C 1s", "DFT's"], [394.2, 601.4, 2, "100% N 1s", "DFT's"], [521.7, 793.9, 2, "100% O 1s", "DFT's"], [670.8, 1012.9, 2, "100% F 1s", "DFT's"]], "BEB_cross_section_Å²": {"10 eV": 0.0812, "12 eV": 0.495, "15 eV": 1.94, "20 eV": 5.74, "30 eV": 12.1, "50 eV": 18.4, "70 eV": 20.6, "100 eV": 21.1, "200 eV": 18.4, "500 eV": 11.8, "1000 eV": 7.44}, "its_peak": {"eV": 94, "Å²": 21.2}, "BEB_rate_coefficient_for_Maxwellian_electrons_m³_per_s": {"kT = 2 eV": 3.3e-16, "kT = 3 eV": 2.9e-15, "kT = 5 eV": 2.1e-14, "kT = 10 eV": 1.2e-13}, "agreement": "Its first level, at 9.16 eV, is 4% above ωB97M-V's vertical ionisation energy. Its peak is 13% above that on Hartree–Fock's levels, and its rate at kT = 3 eV is 23% above theirs."}, "in_ωB97M-V": {"dipole_moment_D": 5.27, "mean_polarisability_Å³": 14.5}, "atoms_in_ωB97X-D3(BJ)_Å": "Cu 0.000 0.000 0.000; F -0.739 0.930 1.332; O 0.352 -1.104 -1.384; C 1.714 -1.165 -1.710; C 1.899 -1.520 -3.182; C 2.361 0.186 -1.383; N 1.919 0.628 -0.038; C 2.016 2.083 0.146; C 2.624 -0.076 1.044; H 2.221 -1.951 -1.107; H 1.418 -0.759 -3.817; H 1.421 -2.488 -3.390; H 2.965 -1.591 -3.452; H 3.466 0.165 -1.439; H 1.991 0.930 -2.106; H 3.070 2.412 0.109; H 1.451 2.591 -0.647; H 1.572 2.350 1.114; H 3.697 0.186 1.044; H 2.178 0.210 2.007; H 2.521 -1.161 0.914", "run_times": ["ωB97X-D3(BJ) relaxations of a neutral species, with its vibrations, and its single points in four functionals and with spin–orbit coupling, and its ions at that structure, its Hartree–Fock orbitals and its dipole in small fields, in PySCF (21 atoms): 2,052 s on 8 vCPUs (AMD EPYC).", "ωB97X-D3(BJ) single points of a neutral and its cation, with the neutral's Hartree–Fock orbitals and G0W0 levels, in PySCF (21 atoms): 579 s on 8 vCPUs (Intel Xeon)."]}